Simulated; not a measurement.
{"formula": "Cs2OsS4", "space_group": "P2_1/m", "property": "band gap", "method": {"name": "HSE06, without phonons or spin–orbit coupling", "program": "dft", "known_error": "In our one test on a magnet of a 4d or 5d metal HSE06's gap was about 2 eV wider than the measured one, and in 44 magnetic insulators of 3d metals it missed by 0.7 eV on average."}, "notes": ["Whether the gap is direct is judged in the zone of the magnetic cell, which is twice as large as the crystal's primitive cell and folds its bands.", "Spin–orbit coupling, which is left out, may change this gap.", "An atomic sphere holds only a third to three quarters of a 4d or 5d ion's spin.", "The remaining notes are on the crystal's structure and ground state.", "The magnetic orders were compared without spin–orbit coupling, which is strong on Os, and can change which is lowest.", "r²SCAN+rVV10 can choose the wrong magnetic order, or give one to a crystal that really has none."], "caution": "The crystal's structure or ground state is in some doubt; see the notes after the results.", "values": {"band_gap_eV": 1.43, "gap_type": "direct", "least_direct_gap_eV": 1.43, "band_gap_with_spin_orbit_eV": null, "sizes_of_the_largest_moments_within_atomic_spheres_μB": {"Os": 0.78, "S": 0.12}}, "structure": {"cell": {"a": 6.945, "b": 7.115, "c": 9.894, "beta": 111.02}, "sites": [["Cs", "2e", 0.1207, 0.25, 0.3833], ["Cs", "2e", 0.2954, 0.25, 0.9817], ["Os", "2e", 0.659, 0.25, 0.76], ["S", "2e", 0.808, 0.25, 0.9956], ["S", "2e", 0.8878, 0.25, 0.6577], ["S", "4f", 0.535, 0.5039, 0.3052]], "relaxed_in": "r²SCAN+rVV10", "starting_structure": "a calculated one from the Alexandria database"}, "ground_state": {"method": "r²SCAN+rVV10", "program": "dft", "energy_above_hull_meV_per_atom": 89, "band_gap_eV": 0.71, "band_gap_with_spin_orbit_eV": 0.63, "magnetic_order": "antiferromagnetic"}, "notes_on_the_results": {"notes": ["HSE06 with spin–orbit coupling isn't set up here for magnets. The change that the coupling makes in r²SCAN+rVV10 would leave a gap of 1.35 eV, but what it does to this partly filled shell there needn't hold in HSE06.", "The remaining notes are on the crystal's structure and ground state.", "The crystal's relaxation moved far from the starting structure."]}, "run_times": {"this_property": ["HSE06 single point with band energies (28 atoms, 9 k-points, bands at 10 k-points, spin-polarised): 2.4 min on 32 vCPUs (Intel Xeon)."]}}